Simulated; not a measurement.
{"formula": "Sr5Mg4Al", "space_group": "P4/mmm", "property": "electric field gradients and quadrupole couplings", "method": {"name": "r²SCAN", "program": "dft", "known_error": "In our tests on 74 crystals, 83 quadrupole couplings of various elements lay typically 10% from the measured ones, and within 25% four times in five, though small ones can be far off."}, "notes": ["The gradients are for atoms at rest. Vzz is the tensor's principal value of largest size. A coupling is the size of eQVzz/h, for the isotope's tabulated quadrupole moment Q (Stone, IAEA, INDC(NDS)-0833, 2021). A site's number counts its element's sites in the structure's order."], "caution": "Some of these results are doubtful; see the notes after them.", "structure": {"cell": {"a": 4.1, "c": 21.16}, "sites": [["Sr", "1a", 0, 0, 0], ["Sr", "2g", 0, 0, 0.2056], ["Sr", "2g", 0, 0, 0.4105], ["Mg", "2h", 0.5, 0.5, 0.1023], ["Mg", "2h", 0.5, 0.5, 0.3082], ["Al", "1d", 0.5, 0.5, 0.5]], "relaxed_in": "r²SCAN", "starting_structure": "a calculated one from the Alexandria database"}, "values": {"sites": {"Sr1": {"Vzz_1e21_V_per_m2": -1.11, "asymmetry": 0.0, "isotope": "87Sr", "quadrupole_coupling_size_MHz": 8.19, "highest_NQR_line_MHz": 1.37}, "Sr2": {"Vzz_1e21_V_per_m2": -1.56, "asymmetry": 0.0, "isotope": "87Sr", "quadrupole_coupling_size_MHz": 11.5, "highest_NQR_line_MHz": 1.92}, "Sr3": {"Vzz_1e21_V_per_m2": 0.75, "asymmetry": 0.0, "isotope": "87Sr", "quadrupole_coupling_size_MHz": 5.54, "highest_NQR_line_MHz": 0.923}, "Mg1": {"Vzz_1e21_V_per_m2": -0.05, "asymmetry": 0.0, "isotope": "25Mg", "quadrupole_coupling_size_MHz": 0.22, "highest_NQR_line_MHz": 0.066}, "Mg2": {"Vzz_1e21_V_per_m2": 0.16, "asymmetry": 0.0, "isotope": "25Mg", "quadrupole_coupling_size_MHz": 0.759, "highest_NQR_line_MHz": 0.228}, "Al": {"Vzz_1e21_V_per_m2": -0.73, "asymmetry": 0.0, "Vzz_axis": "along c", "isotope": "27Al", "quadrupole_coupling_size_MHz": 2.59, "highest_NQR_line_MHz": 0.776}}}, "ground_state": {"method": "r²SCAN", "program": "dft", "energy_above_hull_meV_per_atom": 58, "magnetic_order": "none"}, "notes_on_the_results": {"notes": ["At Al, a coarser mesh of k-points changes the gradient by 10%.", "By Löwdin's projections, Al's p orbital along the axis of Vzz holds 0.89 electrons, and the two across it 0.71 each on average. These counts move charge from anions to cations, so they compare only between sites with like neighbours, and to about 0.03 electron. In our tests an imbalance of under 0.2 electron followed the gradient poorly.", "At Sr1, Sr2, Sr3, Mg1 and Mg2, a coarser mesh of k-points may change the gradient by up to a quarter, or by 0.04 × 10²¹ V/m² where it is small."]}, "run_times": {"this_property": ["r²SCAN single point with electric field gradients, 2 runs (10 atoms): 8 s (512 k-points) and 13 s (1,176 k-points) on 16 vCPUs (AMD EPYC).", "r²SCAN single point (10 atoms, 288 k-points): 24 s on 4 vCPUs (AMD EPYC).", "Together these used 7.2 vCPU-minutes."]}}